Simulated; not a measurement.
{"step": "Ru(Me-amd)2(CO)2* → Ru(Me-amd)(CO)2* + Me-amd*", "abbreviations": {"Me-amd": "N,N'-dimethylacetamidinate, C4H9N2"}, "face": "RuAl(110)", "about": "Part of a network of reactions for the thermal atomic layer deposition of RuAl on itself. The slab was cut from the crystal at rev-vdW-DF2's lattice (a = 2.993 Å), and is 6.3 Å thick, with its lowest 50% of atoms held and Al and Ru outermost. In rev-vdW-DF2 its surface energy is 42% above that of the lowest face that was tried, (100), at chemical potentials midway between those of the film's equilibria with its two neighbouring solids. In rev-vdW-DF2's tests of this slab with Cl, CO and an adatom, a finer k-mesh than the energies' moved an energy of adsorption by up to 0.007 eV (0.4%), a wider cell (where the site was the same) by 0.01 eV (0.6%), and more held layers by 0.05 eV (2.7%), where the percentages are of those energies' mean size. The clean slab has no moment in rev-vdW-DF2, but r²SCAN+rVV10 has a magnetic state that is 1 meV an atom lower, which isn't used.", "method": "Plane-wave PAW DFT in our DFT code. rev-vdW-DF2 made the structures and vibrations, from starts that learned potentials proposed, and r²SCAN+rVV10, optB88-vdW and RPBE are single points on those structures. optB88-vdW is close kin to rev-vdW-DF2, so their agreement shows little, and RPBE has no dispersion, so it binds large fragments too weakly. A star marks what is adsorbed. Each fragment is alone in its cell on a clean face, where a film that grows is crowded and rough. Energies are electronic, with no zero-point energy unless they say so. The slab is Al56Ru56, with its lowest 56 atoms held, in a cell of 1.77 nm² by 25 Å, with a dipole correction. Its k-mesh is 2×2 shifted for structures and 3×3 shifted for energies, which are extrapolated from a Gaussian smearing of 0.2 eV. Each energy had a search for lower electronic states. rev-vdW-DF2's also tested for a magnet, and the other methods have spin only where it found one. Wavenumbers are with the slab held still, so by the reduced mass the stretch of a bond to one of its atoms is too low, by up to about half where that atom is much the lighter. Reactants and products are each at their lowest found, and apart, from runs that aren't among those timed here. For a metal complex that any cycle doses, a whole silane, H2, O2, O3 and N2O, that is only among the forms in which it lands from the gas. Free molecules and solids were relaxed in rev-vdW-DF2 too, in cells and meshes of their own, and each method has one cutoff for them and the slab. Atoms count as bonded within 1.22 times the sum of their covalent radii plus 0.1 Å, and hollows of different stacking aren't told apart.", "search": "The learned potential PET-MAD began 32 scans, and refined the lowest, which it also tried at 24 other places. Another learned potential climbed from 32 copies of the lowest tops. DFT tried 2 of the lowest paths, and a lower one may exist. Moves between sites and conformers are taken to be faster than the step. One calculator jumped between all these structures, which is the likely cause of any warning on its trajectory's energy.", "known_errors": ["Against 15 barriers of small molecules on Ru, Rh, Ir and NiAl, derived from measurements (three are those of functionals that match molecular beams, one of them RPBE), the mean absolute error was 0.41 eV (46% of the mean size) in rev-vdW-DF2, 0.50 (55%) in r²SCAN+rVV10, 0.35 (39%) in optB88-vdW and 0.16 (18%) in RPBE. On average rev-vdW-DF2 put the 7 from the gas 0.56 eV (77%) too low, the 5 splittings on the surface 0.29 eV (31%) too low and the 3 recombinations 0.28 eV (22%) too high. In rev-vdW-DF2, 29 differences between them of over 0.2 eV (0.87 on average) were 58% off, and 86% had the right sign. So rev-vdW-DF2 missed our pass mark (0.2 eV and 25%, with differences under 50% off and 85% right in sign). RPBE met it. Trends between faces are barely tested. No measured case had a halogen, a precursor or a large ligand, or was on Mo or a silicide.", "In all 26 whole reactions that were checked against tabulated enthalpies (of metal halides, carbonyls and RuO₄), all four methods put the way from the gaseous precursor to the film too far uphill, by a mean 1.6 to 1.9 eV a molecule (47% to 57% of the mean size). Their spread doesn't show this error, and how it's shared among the steps is unknown.", "A random 162 steps were searched again on PET-MAD alone, about three times as hard and from another seed. In rev-vdW-DF2 its top was over 0.1 eV lower (about 14% of a typical barrier) in 24, and that much higher in 11. Only 10 of the lower ones were converged saddles that lead to the products, and those were at most 0.5 eV lower.", "As a test of the program alone, VASP made r²SCAN+rVV10 single points on the same structures for 1099 steps of smaller fragments without spin. Its barriers differed from our DFT code's by a mean 0.004 eV (0.6% of their mean size), and by at most 0.03."], "outcome": "The top is a saddle that was converged on DFT's forces, with a negative curvature along its mode. DFT relaxations from its two sides gave the structures before and after it. Those could stop at 0.05 eV/Å, so either may be a shelf and no true minimum.", "top_above_the_reactants_eV": {"rev-vdW-DF2": 0.56, "r²SCAN+rVV10": 0.7, "optB88-vdW": 0.47, "RPBE": 0.17, "range": "0.53 eV, 112% of their mean size (0.23 eV without RPBE)"}, "top_above_the_free_molecule_eV": {"rev-vdW-DF2": -3.74, "r²SCAN+rVV10": -4.19, "optB88-vdW": -3.68, "RPBE": -0.48, "range": "3.71 eV, 123% of their mean size (0.51 eV without RPBE)", "signs": "agree"}, "reaction_energy_eV": {"rev-vdW-DF2": -0.66, "r²SCAN+rVV10": -0.56, "optB88-vdW": -0.67, "RPBE": -1.34, "range": "0.78 eV, 97% of their mean size (0.11 eV without RPBE)", "signs": "agree"}, "rates": {"about": "By transition-state theory, at kT/h over the highest in free energy of the top and the two sides, with no tunnelling, diffusion or count of equivalent paths. Where two fragments meet, a constant is per site, and is to be multiplied by both coverages. The adsorbate's atoms vibrate harmonically on a rigid slab, with imaginary modes and those under 50 cm⁻¹ raised to that, which understates the entropy of what is loosely bound.", "°C": [200, 300, 400], "forward": {"rev-vdW-DF2_zero_point_change_to_the_top_eV": 0.04, "rev-vdW-DF2_prefactor_over_the_top_at_300_°C_per_s": "4.0e+13", "log10_rate_constant_per_s": {"rev-vdW-DF2": [7.3, 8.4, 9.2], "r²SCAN+rVV10": [5.8, 7.2, 8.1], "optB88-vdW": [8.2, 9.1, 9.8], "RPBE": [11.4, 11.8, 12.1], "range": [5.6, 4.6, 4.0], "range_without_RPBE": [2.4, 1.9, 1.7]}}, "backward": {"rev-vdW-DF2_zero_point_change_to_the_top_eV": 0.09, "rev-vdW-DF2_prefactor_over_the_top_at_300_°C_per_s": "1.7e+11", "log10_rate_constant_per_s": {"rev-vdW-DF2": [-2.6, -0.3, 1.4], "r²SCAN+rVV10": [-3.1, -0.7, 1.0], "optB88-vdW": [-1.9, 0.3, 1.9], "RPBE": [-5.8, -2.9, -0.9], "range": [3.9, 3.2, 2.8], "range_without_RPBE": [1.2, 1.0, 0.9]}}, "from_the_gas": {"about": "Of an ideal gas that is trapped at every collision, and then either leaves or takes this step, on 15 sites a nm².", "collisions_per_site_and_s_at_10_Pa": [4500.0, 4100.0, 3700.0], "log10_chance_per_collision": {"rev-vdW-DF2": [0.0, 0.0, 0.0], "r²SCAN+rVV10": [0.0, 0.0, 0.0], "optB88-vdW": [0.0, 0.0, 0.0], "RPBE": [-7.5, -8.3, -8.8], "range": [7.5, 8.3, 8.8], "range_without_RPBE": [0.0, 0.0, 0.0]}}}, "in_rev-vdW-DF2": {"apart": {"Ru(Me-amd)2(CO)2*": "Ru to 2 Al and 2 Ru; N to 1 Ru (×3); N to 1 Al; C to 1 Ru; C to 1 Al and 2 Ru; O to 1 Ru", "Ru(Me-amd)(CO)2*": "Ru to 1 Al and 3 Ru; N to 1 Ru (×2); C to 1 Ru (×3)", "Me-amd*": "N to 1 Ru (×2)"}, "along_the_path": {"before": {"eV_against_the_top_on_the_structures_mesh": -0.02, "parting_Ru1–N12_Å": 2.45, "bonded": "Ru to 2 Al and 1 Ru; N to 1 Ru (×4); C to 1 Ru"}, "top": {"eV_against_the_top_on_the_structures_mesh": 0.0, "parting_Ru1–N12_Å": 2.73, "bonded": "Ru to 2 Al and 1 Ru; N to 1 Ru (×4); C to 1 Ru"}, "after": {"eV_against_the_top_on_the_structures_mesh": -0.15, "parting_Ru1–N12_Å": 3.54, "bonded": "Ru to 2 Al and 1 Ru; N to 1 Ru (×3); N to 1 Al and 1 Ru; C to 1 Ru"}}, "at_the_top": {"bonds_to_the_slab_Å": {"Ru1–Al(s)": [2.73, 2.94], "Ru1–Ru(s)": [2.84], "N6–Ru(s)": [2.11], "N12–Ru(s)": [2.1], "N21–Ru(s)": [2.18], "C22–Ru(s)": [2.16], "N27–Ru(s)": [2.08]}, "own_bonds_Å": {"C2–N6": 1.47, "N6–C7": 1.33, "C7–C8": 1.51, "C7–N12": 1.37, "N12–C13": 1.48, "Ru1–N21": 2.27, "C17–N21": 1.47, "N21–C22": 1.42, "C22–C23": 1.51, "Ru1–N27": 2.06, "C22–N27": 1.47, "N27–C28": 1.47, "Ru1–C32": 1.89, "C32–O33": 1.16, "Ru1–C34": 1.86, "C34–O35": 1.16}, "bader_charge_e": -1.04, "bader_charges_e": {"Ru1": 0.62, "C2": 0.3, "N6": -1.08, "C7": 0.96, "C8": 0.01, "N12": -1.05, "C13": 0.3, "C17": 0.31, "N21": -1.09, "C22": 0.5, "C23": 0.02, "N27": -0.93, "C28": 0.31, "C32": 0.88, "O33": -1.13, "C34": 0.85, "O35": -1.13}, "work_function_eV": {"clean": 4.91, "with_it": 4.08}, "d_band_centre_of_the_bonded_atoms_when_clean_eV": -0.83, "largest_move_of_a_slab_atom_Å": 0.24, "wavenumbers_cm-1": "57i 30 54 60 64 79 96 98 104 115 122 139 146 174 210 216 225 231 237 260 265 283 293 297 329 332 344 368 377 383 386 408 434 462 467 469 501 512 517 534 539 549 554 606 615 728 798 862 944 996 1005 1006 1008 1067 1075 1078 1083 1089 1091 1096 1097 1120 1123 1167 1258 1304 1348 1349 1365 1381 1387 1388 1403 1409 1414 1416 1426 1428 1430 1439 1440 1443 1450 1458 1467 1905 1953 2889 2895 2898 2901 2915 2947 2953 2963 2964 2980 2986 3001 3012 3027 3030 3043 3064 3082", "structure_Å": "Ru1 0.00 0.00 2.32; C2 -1.15 -4.69 2.93; H3 -1.35 -4.33 3.95; H4 -0.68 -5.69 2.99; H5 -2.11 -4.81 2.41; N6 -0.31 -3.75 2.16; C7 0.74 -3.24 2.81; C8 1.08 -3.76 4.19; H9 0.88 -4.83 4.25; H10 0.48 -3.25 4.96; H11 2.14 -3.61 4.43; N12 1.51 -2.27 2.24; C13 2.71 -1.86 3.00; H14 2.47 -1.54 4.03; H15 3.45 -2.68 3.03; H16 3.18 -1.02 2.48; C17 -2.79 -1.65 2.89; H18 -2.45 -2.64 2.58; H19 -2.48 -1.49 3.94; H20 -3.88 -1.61 2.82; N21 -2.16 -0.65 2.01; C22 -2.59 0.69 2.12; C23 -3.65 1.07 3.13; H24 -3.27 0.96 4.16; H25 -3.98 2.10 2.98; H26 -4.54 0.43 3.02; N27 -1.38 1.51 2.08; C28 -1.32 2.68 2.97; H29 -2.10 3.42 2.70; H30 -1.47 2.38 4.03; H31 -0.34 3.15 2.86; C32 -0.15 -0.43 4.16; O33 -0.21 -0.58 5.31; C34 1.49 1.03 2.77; O35 2.32 1.70 3.22; Al(s) 1.65 0.70 -0.01; Al(s) -0.80 -1.05 -0.07; Ru(s) -0.78 1.58 0.09; Ru(s) -0.73 -3.64 0.10; Ru(s) 1.62 -1.89 0.17; Ru(s) -3.18 -0.06 0.18"}}, "notes": ["Whatever has over nine atoms other than H is in a wider cell than the rest. Each energy is taken against its own cell's clean slab."], "run_times": ["a search for a fragment's poses with the learned potential PET-MAD (147 atoms): 2,338 s on 16 vCPUs (Intel Xeon).", "a search for a step's saddles with the learned potential PET-MAD (147 atoms): 2,748 s on 16 vCPUs (AMD EPYC).", "rev-vdW-DF2 search for a saddle and its ends in our DFT code, with the learned potential PET-MAD choosing the steps (147 atoms): 1,299 s on 16 vCPUs (AMD EPYC).", "rev-vdW-DF2 relaxation of a slab in our DFT code (112 atoms): 59 s on 16 vCPUs (Intel Xeon).", "rev-vdW-DF2 single point on a slab in our DFT code, with a search for lower electronic states, 3 runs (112 to 147 atoms): 43 to 1,091 s each on 16 vCPUs (AMD EPYC, Intel Xeon).", "r²SCAN+rVV10 single point on a slab in our DFT code, with a search for lower electronic states, 2 runs (112 to 147 atoms): 177 to 454 s each on 16 vCPUs (AMD EPYC).", "optB88-vdW single point on a slab in our DFT code, with a search for lower electronic states, 2 runs (112 to 147 atoms): 117 to 302 s each on 16 vCPUs (AMD EPYC, Intel Xeon).", "RPBE single point on a slab in our DFT code, with a search for lower electronic states, 2 runs (112 to 147 atoms): 69 to 181 s each on 16 vCPUs (AMD EPYC, Intel Xeon).", "searches for saddles and their ends with a learned potential, and not DFT (147 atoms): 33 s on one shared H100.", "rev-vdW-DF2 force constants of an adsorbate by finite differences in our DFT code, 6 runs (147 atoms): 871 to 2,933 s each on 16 vCPUs (AMD EPYC, Intel Xeon)."]}